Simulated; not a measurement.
{"formula": "NbMnFeGa", "space_group": "F-43m", "property": "plasma frequency and Fermi velocity", "method": {"name": "r²SCAN", "program": "The DFT code and BoltzTraP2 26.3.1", "known_error": "In our tests on 28 metals, its plasma frequencies missed the measured ones by 13% in the median and were mostly too high, most of all in the magnets Fe and FeSn, at 1.7 and 2.6 times the measured."}, "notes": ["BoltzTraP2 interpolated the bands from 120 irreducible k-points. The sums over the Fermi surface are at 300 K, without spin–orbit coupling. The plasma frequency is Drude's, unscreened. All electrons are taken to have one mean free path λ, which isn't calculated. Correlations that make electrons heavier are left out.", "These are the figures of the magnetic order that is given, and can change much with that order.", "The remaining notes are on the crystal's structure and ground state.", "r²SCAN puts the magnetic metals Cr, Fe and Co too low in energy beside many of their compounds, so one that has been made can seem unstable, most of all where that element is among its competing phases.", "r²SCAN can give a metal moments that are too large, or that the real one lacks, and can choose the wrong order."], "structure": {"cell": {"a": 6.123}, "sites": [["Nb", "4a", 0, 0, 0], ["Mn", "4c", 0.25, 0.25, 0.25], ["Fe", "4d", 0.75, 0.75, 0.75], ["Ga", "4b", 0.5, 0.5, 0.5]], "relaxed_in": "r²SCAN", "starting_structure": "a calculated one from the Open Quantum Materials Database"}, "values": {"plasma_frequency_eV": 2.86, "rms_fermi_velocity_1e5_m_per_s": 3.96, "resistivity_times_mean_free_path_1e-16_ohm_m2": 27.2, "spin_polarisation_of_current_percent": 90}, "ground_state": {"method": "r²SCAN", "program": "dft", "energy_above_hull_meV_per_atom": 104, "magnetic_order": "ferrimagnetic"}, "notes_on_the_results": {"notes": ["The mean plasma frequency is 2.78 eV for the majority spin and 0.65 eV for the minority spin, which add in squares. In these sums the two spins have 0.17 and 0.11 states per eV and atom, with root-mean-square velocities of 4.94 and 1.45 × 10⁵ m/s. With one relaxation time, the current's spin polarisation is 90%, in favour of the majority spin."]}, "run_times": {"this_property": ["r²SCAN single point with band energies, 3 runs (4 atoms, 15×15×15 k-mesh, spin-polarised): from 23 s (bands at 56 k-points) to 39 s (bands at 320 k-points) on 4 vCPUs (AMD EPYC), summing to 88 s.", "BoltzTraP2, band interpolation and Boltzmann transport, 2 runs (4 atoms, 6 bands): 7 s (56 irreducible k-points) and 7 s (120 irreducible k-points) on 4 vCPUs (AMD EPYC).", "Together these used 6.8 vCPU-minutes."]}}